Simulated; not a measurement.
{"formula": "Fe3Ga4", "space_group": "C2/m", "property": "altermagnetism and spin splitting", "method": {"name": "r²SCAN", "program": "dft", "known_error": "Its classing of a given order agreed with a second analysis for all 137 antiferromagnets in our tests, so it is as sure as the calculated order and structure."}, "notes": ["In the calculated order, spins are parallel out to 2.90 Å, and opposed in all of the Fe3–Fe3 pairs at 2.99 Å and in none of the Fe4–Fe4 pairs at 3.08 Å. An element's sites are numbered as they come in the structure. The real crystal's pattern can be another.", "The remaining notes are on the crystal's structure and ground state.", "r²SCAN can give a metal moments that are too large, or that the real one lacks, and can choose the wrong order."], "structure": {"cell": {"a": 10.075, "b": 7.624, "c": 7.806, "beta": 106.38}, "sites": [["Fe", "2a", 0, 0, 0], ["Fe", "4i", 0.2212, 0, 0.6398], ["Fe", "4i", 0.4914, 0, 0.3056], ["Fe", "8j", 0.136, 0.2019, 0.8473], ["Ga", "4i", 0.0406, 0, 0.3476], ["Ga", "4i", 0.2664, 0, 0.0807], ["Ga", "8j", 0.1086, 0.2965, 0.1514], ["Ga", "8j", 0.1467, 0.3159, 0.5465]], "relaxed_in": "r²SCAN", "starting_structure": "a measured one from the Crystallography Open Database"}, "values": {"is_altermagnet": false, "largest_spin_moment_within_a_sphere_μB": 2.54}, "measured": ["Measured: ordered moment 1.5 μB (base-centered monoclinic, for Fe, SQUID magnetometry)."], "ground_state": {"method": "r²SCAN", "program": "dft", "energy_above_hull_meV_per_atom": 0, "magnetic_order": "antiferromagnetic"}, "notes_on_the_results": {"notes": ["It isn't an altermagnet, since a translation takes one spin's atoms to the other's, which makes the two spins' bands the same at every k-point. None of the orders that were searched is one."]}}